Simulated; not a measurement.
{"formula": "Zr5GaSn3", "space_group": "P6_3/mcm", "property": "surface energy and work function", "of": {"face": "(0 0 0 1)", "termination": "half a plane of Zr2Ga, with Zr3Sn3 at 1.47 Å beneath it as cut"}, "method": {"name": "r²SCAN on a slab", "program": "dft", "known_error": "In our r²SCAN tests, work functions were 0.2 eV too low on average and up to 0.7 (37 faces of 16 crystals), and five elements' mean surface energies within 21% of measurement; compounds' are untested."}, "notes": ["The surface stress is rough: in our test on one face of a metal, it went from 0.8 to 1.9 N/m with the mesh and the thickness.", "The cut leaves half of one plane on each side, and a face that ends in a whole plane can have very different values.", "The cut breaks 21.4 Zr–Zr (2.95 to 3.74 Å), 18.3 Zr–Sn (3.07 to 3.14 Å), 4.6 Sn–Sn (3.52 Å), 4.6 Zr–Ga (2.73 Å) and 1.5 Ga–Ga (2.95 Å) bonds per nm², for the two new faces together.", "The slab is bare and stoichiometric. A learned potential (PET-OMat) chose its cut and starting positions, from which r²SCAN relaxed it. A reconstruction may have been missed, and no other thickness was tried.", "The values leave out spin–orbit coupling."], "structure": {"cell": {"a": 8.697, "c": 5.892}, "sites": [["Zr", "4d", "1/3", "2/3", 0], ["Zr", "6g", 0.2647, 0, 0.25], ["Ga", "2b", 0, 0, 0], ["Sn", "6g", 0.6111, 0, 0.25]], "relaxed_in": "r²SCAN", "starting_structure": "a measured one from the Crystallography Open Database", "slab": {"atoms": 72, "thickness_A": 11.8, "surface_cell": {"a": 8.7, "b": 15.06, "gamma": 90.0}}}, "values": {"surface_energy_J_per_m2": 1.7, "work_function_eV": 3.49, "tensile_surface_stress_averaged_over_directions_N_per_m": 1.5, "outer_atoms_move_out_from_slab_middle_A": {"Zr": -0.22, "Ga": -0.06}}, "ground_state": {"method": "r²SCAN", "program": "dft", "energy_above_hull_meV_per_atom": 0, "magnetic_order": "none"}, "notes_on_the_results": {"notes": ["Another cut of this face gives 1.73 J/m², as the mean of its two sides.", "Another cut of this face gives 1.7 J/m², as the mean of its two sides."]}, "run_times": {"this_property": ["The learned potential PET-OMat, first guess at the structure, which DFT may not use (18 atoms): 11 s on 4 vCPUs (AMD EPYC).", "The learned potential PET-OMat, screening and relaxations of candidate slabs, 3 runs (at most 112 atoms): from 46 s (1 face) to 2.2 min (11 faces) on 16 vCPUs, summing to 4.5 min.", "r²SCAN relaxation in a fixed cell, 6 runs (cell with vacuum): from 34 s (36 atoms, 25 k-points, 5 steps) to 5.4 min (108 atoms, 12 k-points, 6 steps) on 16 vCPUs (AMD EPYC), summing to 15 min.", "r²SCAN single point, 10 runs: from 12 s (18 atoms, 539 k-points) to 5.6 min (108 atoms, 24 k-points, cell with vacuum) on 16 vCPUs (AMD EPYC), summing to 19 min.", "Together these used 10 vCPU-hours.", "These runs were for 6 cuts of its faces together."]}}